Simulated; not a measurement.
{"formula": "Pb4CdF10", "space_group": "R-3m", "property": "electric field gradients and quadrupole couplings", "method": {"name": "r²SCAN", "program": "dft", "known_error": "In our tests on 74 crystals, 83 quadrupole couplings of various elements lay typically 10% from the measured ones, and within 25% four times in five, though small ones can be far off."}, "notes": ["The gradients are for atoms at rest. Vzz is the tensor's principal value of largest size. A site's number counts its element's sites in the structure's order.", "Spin–orbit coupling is left out, which can move the gradients at and beside Pb. In our tests it moved some heavy elements' by next to nothing, and Bi's in Bi₂Se₃ by over half.", "We haven't compared a gradient at Pb1 and Pb2 with measurement, so the known error doesn't cover it.", "The remaining notes are on the crystal's structure and ground state.", "Without spin–orbit coupling, the gap in r²SCAN of a halide of Tl or Pb is typically about 10% too narrow.", "With spin–orbit coupling a gap in r²SCAN is usually too narrow, so it needn't be nearer the real one than the gap without."], "structure": {"cell": {"a": 4.127, "c": 50.152}, "sites": [["Pb", "6c", 0, 0, 0.2012], ["Pb", "6c", 0, 0, 0.3958], ["Cd", "3a", 0, 0, 0], ["F", "6c", 0, 0, 0.0444], ["F", "6c", 0, 0, 0.1501], ["F", "6c", 0, 0, 0.2535], ["F", "6c", 0, 0, 0.3463], ["F", "6c", 0, 0, 0.448]], "relaxed_in": "r²SCAN", "starting_structure": "a calculated one from the Alexandria database"}, "values": {"sites": {"Pb1": {"Vzz_1e21_V_per_m2": 2.85, "asymmetry": 0.0}, "Pb2": {"Vzz_1e21_V_per_m2": -3.45, "asymmetry": 0.0}, "Cd": {"Vzz_1e21_V_per_m2": -6.16, "asymmetry": 0.0, "Vzz_axis": "along c (towards a neighbouring F)"}, "F1": {"Vzz_1e21_V_per_m2": 3.33, "asymmetry": 0.0}, "F2": {"Vzz_1e21_V_per_m2": 0.149, "asymmetry": 0.0}, "F3": {"Vzz_1e21_V_per_m2": -0.191, "asymmetry": 0.0}, "F4": {"Vzz_1e21_V_per_m2": -0.55, "asymmetry": 0.0}, "F5": {"Vzz_1e21_V_per_m2": -0.41, "asymmetry": 0.0}}}, "ground_state": {"method": "r²SCAN", "program": "dft", "energy_above_hull_meV_per_atom": 13, "magnetic_order": "none"}, "run_times": {"this_property": ["r²SCAN single point with electric field gradients (15 atoms, 196 k-points): 16 s on 4 vCPUs (Intel Xeon)."]}}